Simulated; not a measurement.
{"formula": "HgBeSe2", "space_group": "P-4m2", "property": "relaxed structure and formation energy", "method": {"name": "r²SCAN", "program": "dft", "known_error": "On compounds other than oxides and halides in our tests, it missed measured formation enthalpies by 0.06 eV per atom and volumes by 1.6% on average. Its competing phases and elements may have used any of our builds. Put on one zero, their energies agreed within 0.13 meV per atom in nine of ten, but about one magnetic run in fifty ended in another state."}, "notes": ["A learned potential took the relaxation's first steps, and DFT finished it. No distortion of lower symmetry was looked for, except any that an order of spins or orbitals brings, so the crystal may be unstable against one.", "The values with spin–orbit coupling rest on a further run, with no atom moved. All the others leave it out.", "The hull is built from a list of measured and predicted phases of these elements, in the same method. Most of those were relaxed by a learned potential and then loosely by DFT, which in a few left the potential's cell as it was.", "The formation energy is relative to solid Hg, hcp Be and trigonal Se.", "Our list of phases has no other structure of this formula, so none was compared."], "caution": "Some of these results are doubtful; see the notes after them.", "structure": {"cell": {"a": 3.915, "c": 5.918}, "sites": [["Hg", "1a", 0, 0, 0], ["Be", "1c", 0.5, 0.5, 0.5], ["Se", "2g", 0, 0.5, 0.3015]], "relaxed_in": "r²SCAN", "before_relaxation": {"source": "a calculated one from the Open Quantum Materials Database", "space_group": "P-4m2", "cell": {"a": 3.941, "c": 5.987}, "sites": [["Hg", "1a", 0, 0, 0], ["Be", "1c", 0.5, 0.5, 0.5], ["Se", "2g", 0, 0.5, 0.304]]}}, "values": {"formation_energy_eV_per_atom": -0.522, "energy_above_hull_meV_per_atom": 78, "cohesive_energy_eV_per_atom": 2.85, "band_gap_eV": 0.97, "gap_is_direct": true, "least_direct_gap_eV": 0.97, "density_g_per_cm3": 6.73, "volume_Å3_per_atom": 22.68, "magnetic_order": "none", "formation_energy_with_spin_orbit_eV_per_atom": -0.531, "band_gap_with_spin_orbit_eV": 0.88, "least_direct_gap_with_spin_orbit_eV": 0.88, "dimensions_of_bonding": 3, "is_polar": false, "nearest_neighbours_Å": {"Be–Se": 2.28, "Hg–Se": 2.65}, "neighbours": {"Hg": "4 Se at 2.65 Å [HgSe₄ tetrahedron, angles 95 to 117°]", "Be": "4 Se at 2.28 Å [BeSe₄ tetrahedron, angles 105 to 118°]", "Se": "2 Be at 2.28 Å (118° apart) and 2 Hg at 2.65 Å"}, "shortest_distances_of_other_pairs_Å": {"Hg–Hg": 3.91, "Be–Be": 3.91}, "lowest_mixture_of_other_formulas": [{"formula": "BeSe", "space_group": "F-43m", "share_of_atoms": 0.5, "formation_energy_eV_per_atom": -0.939, "structure_is_from": "the Materials Project"}, {"formula": "HgSe", "space_group": "P3_221", "share_of_atoms": 0.5, "formation_energy_eV_per_atom": -0.261, "structure_is_from": "the Materials Project"}], "energy_above_that_mixture_meV_per_atom": 78}, "notes_on_the_results": {"notes": ["Through its 4 Se, Hg shares corners with 4 Hg (Hg–Se–Hg 95°) and 8 Be. Through its 4 Se, Be shares corners with 8 Hg and 4 Be (Be–Se–Be 118°).", "The HgSe in the mixture lies 5 meV per atom below its usual form, which is in space group F-43m (COD 9000047).", "No moments survive from a start with parallel spins.", "The band gap is direct, at Γ.", "Without spin–orbit coupling, a narrow gap in r²SCAN of a compound of Sb, Te, Hg or Tl can be too wide as well as too narrow."]}, "run_times": {"relaxation_and_ground_state": ["The learned potential PET-MAD, first guess at the structure, which DFT may not use (4 atoms): 12 s on 4 vCPUs (AMD EPYC).", "r²SCAN single point, 4 runs (4 atoms): from 6 s (150 k-points) to 9 s (512 k-points) on 4 vCPUs (AMD EPYC), summing to 30 s.", "r²SCAN relaxation (4 atoms, 192 k-points, 5 steps): 9 s on 4 vCPUs (AMD EPYC).", "r²SCAN single point with band energies, 2 runs (4 atoms, 256 k-points): 6 s (bands at 3 k-points) and 10 s (bands at 144 k-points) on 4 vCPUs (AMD EPYC).", "r²SCAN+SOC single point with band energies (4 atoms, 150 k-points, bands at 9 k-points): 19 s on 4 vCPUs (AMD EPYC).", "Together these used 5.7 vCPU-minutes."]}}